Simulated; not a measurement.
{"formula": "Bi4Se3", "space_group": "R-3m", "property": "dilute substitutional solute", "of": {"solute": "Mn"}, "method": {"name": "r²SCAN+rVV10 supercell, relaxed in a fixed cell and corrected for its strain", "program": "dft", "known_error": "In pure non-magnetic metals, plain r²SCAN missed 22 measured heats of solution by 0.13 eV on average and up to 0.5, 32 changes of volume by 0.6 Å³ and up to 3.8, with transition metals' the worst, and 18 bindings with a vacancy by 0.07 eV and up to 0.2, and all three heats at saturation were 0.3 to 0.7 eV too high; no compound was checked."}, "notes": ["One atom of Mn took the place of one of Bi or Se in a supercell of 49 atoms that repeats every 11.3 Å, and the atoms were relaxed in the fixed cell. Each of four unlike sites was calculated.", "An element's sites are numbered in the order in which the structure lists them.", "The values leave out spin–orbit coupling."], "caution": "Some of these results are doubtful; see the notes after them.", "structure": {"cell": {"a": 4.269, "c": 40.779}, "sites": [["Bi", "6c", 0, 0, 0.1456], ["Bi", "6c", 0, 0, 0.2879], ["Se", "3a", 0, 0, 0], ["Se", "6c", 0, 0, 0.4156]], "relaxed_in": "r²SCAN+rVV10", "starting_structure": "a measured one from the Crystallography Open Database"}, "values": {"replaces": "Bi", "site": ["Bi", "6c", 0, 0, 0.2879], "heat_of_solution_from_its_element_eV": -0.76, "chemical_potential_of_the_replaced_atom_for_that_heat_from_its_element_eV": 0.0, "heat_of_solution_at_saturation_eV": 0.37, "change_of_volume_Å3_per_solute_atom": -14.8, "solute_moment_μB": 4.5}, "ground_state": {"method": "r²SCAN+rVV10", "program": "dft", "energy_above_hull_meV_per_atom": 5, "magnetic_order": "none"}, "notes_on_the_results": {"notes": ["Its heat of solution on Bi2 is −0.76 eV, counted from antiferromagnetic δ-Mn (space group Im-3m, lower in r²SCAN+rVV10 than its usual form), so dissolving it gives off heat. That is for the growth of the host that favours the solute most, with a chemical potential, counted from the element at 0 K, of 0.00 eV for Bi, in equilibrium with elemental Bi. The heat would be 1.00 eV on Bi1, 1.04 eV on Se2 and 2.61 eV on Se1, in the growth that favours each. At saturation the heat on Bi2 is 0.37 eV, with chemical potentials, counted from the elements at 0 K, of −1.13 eV for Mn and 0.00 eV for Bi, in equilibrium with elemental Bi, solid Bi₂Se₃ from the Materials Project and solid MnSe from the Materials Project. The higher the heat at saturation, the less dissolves.", "With the Mn on Bi2, relaxing moves the nearest atoms: 6 Se by 0.18 Å inwards on average. The Mn ends 0.09 Å off the site, and as nearest neighbours has 6 Se at 2.72 to 2.89 Å. By the cell's stress and the host's bulk modulus, each atom of Mn would shrink the crystal by 14.8 Å³, or 48% of a mean atom's volume. For the fixed cell's strain, 0.02 eV has been taken off its energy there. The Mn has a moment of 4.45 μB. A real solute's may fluctuate or be screened, which this calculation can't show, and its size and heat depend on it. The cell has a net moment of 4.93 μB, along the solute's.", "On Bi1 the Mn would change the volume by −13.1 Å³, ends 0.77 Å off the site, has a moment of 4.21 μB, and has 3 Se at 2.83 Å and 3 Bi at 2.98 Å. On Se2 it would change the volume by −13.0 Å³, ends 0.73 Å off the site, has a moment of 4.15 μB, and has 6 Bi at 3.00 Å. On Se1 it would change the volume by −6.5 Å³, has a moment of 4.06 μB, and has 6 Bi at 2.90 to 3.10 Å.", "No site between the atoms was calculated. Each cell was relaxed again after the Mn had been pushed 0.3 Å off its place, so that no symmetry could hold it. That gained no more than 0.02 eV. A lower form may still have been missed. Zero-point motion and the entropy of vibrations are left out.", "Only the neutral solute was calculated. The host's bands only touch or overlap slightly, so the real crystal may have a gap, and a charged solute may then cost less.", "The remaining notes are on the crystal's structure and ground state.", "The ground state's bands, in r²SCAN+rVV10, touch or overlap only slightly, and that functional can close a real gap."]}, "run_times": {"this_property": ["Choice of a supercell: 3 s on 16 vCPUs (AMD EPYC).", "r²SCAN+rVV10 single point (7 atoms, 700 k-points): 36 s on 16 vCPUs (AMD EPYC).", "r²SCAN+rVV10 single point, 10 runs: from 33 s (7 atoms, 700 k-points) to 8.1 min (49 atoms, 100 k-points, spin-polarised) on 16 vCPUs, summing to 38 min.", "r²SCAN+rVV10 relaxation in a fixed cell, 16 runs (49 atoms, 18 k-points): from 53 s (5 steps) to 6.2 min (20 steps) on 16 vCPUs (AMD EPYC), summing to 56 min.", "Together these used 25 vCPU-hours.", "Its runs, timed or not, include those on the perfect crystal, but not any shared ones behind its elements' energies and its competing phases."]}}